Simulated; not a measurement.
{"formula": "ZnAlON", "space_group": "Pca2_1", "property": "Seebeck coefficient against doping and temperature", "of": {"carriers": "holes"}, "method": {"name": "Boltzmann equation at a constant relaxation time, on r²SCAN's bands with spin–orbit coupling", "program": "The DFT code and BoltzTraP2 26.3.1", "known_error": "In our only tests with gaps over 1 eV in r²SCAN, on three oxides and TiCoSb, whose gaps reach 2.2 eV, it fell short of all 14 measured coefficients, typically by a third."}, "notes": ["BoltzTraP2 interpolated the bands from 171 k-points that symmetry leaves distinct, and misses further points near the edges by about 1 meV.", "Each mass is that of one parabolic band with as many holes and the same conductivity or Seebeck coefficient.", "While one sign of carrier conducts, the coefficient depends on how the relaxation time changes with energy, and not on its length. The second set of values has scattering in proportion to the density of states, which in doped crystals missed measurements by more, nearly always falling short, and sometimes had the wrong sign.", "Doping only moves the Fermi level in the static crystal's bands, which is crude at 10²¹ per cm³. Phonon drag and polarons are left out, and whether the crystal can be so doped or so heated isn't calculated.", "The remaining notes are on the crystal's structure and ground state.", "The gap in r²SCAN is typically 20 to 30% too narrow, by our tests."], "caution": "Some of these results are doubtful; see the notes after them.", "structure": {"cell": {"a": 5.38, "b": 7.073, "c": 5.049}, "sites": [["Zn", "4a", 0.1588, 0.0651, 0], ["Al", "4a", 0.0774, 0.6168, 0.1065], ["O", "4a", 0.1296, 0.5533, 0.7621], ["N", "4a", 0.0265, 0.1465, 0.6612]], "relaxed_in": "r²SCAN", "starting_structure": "a calculated one from the Open Quantum Materials Database"}, "values": {"net_doping_per_cm3": [1e+18, 1e+19, 1e+20, 1e+21], "seebeck_coefficient_microvolt_per_K": {"300 K": [670, 473, 279, 108], "600 K": [750, 552, 354, 161], "900 K": [786, 588, 390, 192]}, "seebeck_coefficient_with_scattering_by_density_of_states_microvolt_per_K": {"300 K": [612, 415, 231, 93], "600 K": [719, 521, 325, 143], "900 K": [761, 563, 366, 172]}, "seebeck_coefficient_by_axis_microvolt_per_K": {"a": {"300 K": [668, 471, 278, 110], "600 K": [749, 551, 353, 159], "900 K": [780, 582, 384, 184]}, "b": {"300 K": [608, 411, 217, 61], "600 K": [711, 513, 318, 157], "900 K": [800, 602, 407, 236]}, "c": {"300 K": [675, 477, 282, 107], "600 K": [752, 554, 356, 164], "900 K": [792, 593, 395, 199]}}, "conductivity_over_relaxation_time_1e18_per_ohm_m_s": {"300 K": [0.014, 0.14, 1.3, 13], "600 K": [0.013, 0.13, 1.3, 13], "900 K": [0.012, 0.12, 1.2, 12]}, "conductivity_over_relaxation_time_by_axis_1e18_per_ohm_m_s": {"a": {"300 K": [0.02, 0.2, 2.0, 19], "600 K": [0.019, 0.19, 1.9, 19], "900 K": [0.018, 0.18, 1.8, 18]}, "b": {"300 K": [0.00068, 0.0068, 0.061, 0.32], "600 K": [0.00041, 0.0041, 0.04, 0.31], "900 K": [0.00037, 0.0037, 0.037, 0.34]}, "c": {"300 K": [0.02, 0.2, 2.0, 19], "600 K": [0.019, 0.19, 1.9, 19], "900 K": [0.019, 0.19, 1.9, 18]}}, "fermi_level_below_the_valence_band_top_eV": {"300 K": [-0.13, -0.07, -0.01, 0.08], "600 K": [-0.33, -0.21, -0.08, 0.06], "900 K": [-0.53, -0.35, -0.17, 0.03]}, "conductivity_mass_in_electron_masses": {"300 K": [2.1, 2.1, 2.1, 2.2], "600 K": [2.2, 2.2, 2.2, 2.2], "900 K": [2.3, 2.3, 2.3, 2.3]}, "seebeck_mass_in_electron_masses": {"300 K": [3.9, 3.9, 4.0, 3.9], "600 K": [3.7, 3.7, 3.6, 3.4], "900 K": [3.2, 3.2, 3.2, 3.0]}, "highest_power_factor_over_relaxation_time_1e10_W_per_m_K2_s": {"300 K": 16, "600 K": 33, "900 K": 45}, "doping_at_that_power_factor_per_cm3": {"300 K": 6e+20, "600 K": 1e+21, "900 K": 1e+21}, "seebeck_coefficient_at_that_power_factor_microvolt_per_K": {"300 K": 140, "600 K": 165, "900 K": 192}, "gap_of_these_bands_eV": 1.82}, "ground_state": {"method": "r²SCAN", "program": "dft", "energy_above_hull_meV_per_atom": 65, "magnetic_order": "none"}, "notes_on_the_results": {"notes": ["The bands have a gap of 1.82 eV, against a gap of 1.84 eV without spin–orbit coupling.", "Within 0.3 eV of their top, the valence bands have maxima at a point near k = (0.08, 0, 0) (2 valleys, in one spin–orbit branch), at the zone-boundary point k = (0, 0.5, 0) (one valley, in one spin–orbit branch, 0.02 eV lower) and at Γ (one valley, 0.07 eV lower). Here k is in the reciprocal axes of the conventional cell. Valleys with a barrier of under 15 meV between them count as one. Where the coupling parts the spins, a valley that is named for a point may lie beside it.", "The values without an axis are for grains of all orientations side by side. It can conduct under 5% as well along b as it does at best, so the coefficient there is of little use.", "The highest power factor is sought among the dopings of 10¹⁷ to 10²¹ per cm³ that give the coefficient the carriers' own sign, and leave the Fermi level within 0.5 eV of the gap. At 900 K it is still rising at one of those limits.", "The remaining notes are on the crystal's structure and ground state.", "The crystal lies 65 meV per atom above another structure of this formula, one from OQMD in space group Pmc2_1."]}, "run_times": {"this_property": ["r²SCAN+SOC single point with band energies, 3 runs (16 atoms, 54 k-points): from 16 s (bands at 45 k-points) to 45 s (bands at 107 k-points) on 16 vCPUs, summing to 91 s.", "BoltzTraP2, band interpolation and Boltzmann transport (16 atoms, 12 bands, 171 irreducible k-points): 6 s on 4 vCPUs (AMD EPYC).", "BoltzTraP2, band interpolation and search for valleys (16 atoms, 12 bands, 171 irreducible k-points): 3 s on 4 vCPUs (AMD EPYC).", "Together these used 25 vCPU-minutes."]}}